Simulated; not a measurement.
{"material": "amorphous Sb₂₄Ge₆Se₇₀", "nominal_atomic_percent": {"Ge": 6.0, "Sb": 24.0, "Se": 70.0}, "how_its_cells_were_made": "A learned potential (a NEP) cooled 6 melts of about 100 atoms (starting temperature 1200 K) at 0.7 K/ps, under 0.3 GPa, and another, PET-MAD, annealed them. VASP, in r²SCAN+rVV10 without spin, then relaxed each glass's atoms and volume at 0 K. The melts were cooled under a load, which was chosen to bring six trial glasses near their measured densities. So fast a quench leaves more disorder than a real glass has, and the composition may really crystallise or unmix.", "cell": "Number 5 of 6. One cell's values scatter about the glass's.", "atoms_in_the_cell": {"Ge": 6, "Sb": 24, "Se": 70}, "structure": {"method": "A learned potential's quench, last relaxed in r²SCAN+rVV10 by our DFT code.", "cubic_cell_side_angstrom": 14.527, "positions_angstrom": {"Ge": [[8.58, 8.05, 3.28], [6.92, 1.11, 3.31], [0.12, 5.65, 0.38], [9.95, 12.39, 5.59], [1.1, 13.82, 7.07], [4.0, 0.19, 4.92]], "Sb": [[6.49, 2.98, 8.09], [11.25, 8.59, 10.9], [3.98, 6.66, 8.26], [4.33, 12.07, 7.45], [11.88, 7.65, 7.12], [6.65, 6.72, 0.43], [0.14, 1.78, 13.91], [12.22, 7.02, 3.61], [0.27, 7.18, 9.82], [13.54, 11.54, 5.12], [3.23, 13.76, 13.32], [3.64, 9.58, 10.5], [10.14, 0.67, 2.4], [7.58, 5.37, 5.56], [2.7, 7.49, 13.35], [8.01, 10.59, 7.77], [1.65, 13.24, 2.51], [11.32, 4.73, 10.16], [12.38, 13.14, 13.48], [7.68, 5.44, 11.65], [2.07, 7.86, 2.85], [6.36, 12.83, 10.84], [11.44, 0.22, 7.76], [14.32, 2.56, 8.64]], "Se": [[11.02, 5.66, 5.45], [6.31, 4.48, 13.67], [6.38, 1.1, 14.01], [4.15, 1.67, 10.41], [5.25, 9.68, 7.57], [9.1, 3.12, 8.1], [6.28, 0.5, 5.5], [1.33, 4.5, 2.12], [9.46, 11.93, 11.51], [7.51, 7.93, 5.43], [8.21, 7.57, 13.09], [7.99, 13.71, 2.37], [12.39, 4.9, 0.07], [9.75, 7.31, 9.27], [2.99, 0.73, 7.0], [5.48, 13.53, 0.12], [13.2, 2.97, 10.94], [9.83, 9.89, 0.02], [13.44, 0.58, 1.44], [13.14, 10.66, 13.31], [10.76, 11.34, 7.52], [3.82, 12.61, 3.9], [0.34, 11.01, 2.95], [13.32, 9.29, 9.32], [9.77, 4.04, 12.17], [13.52, 5.8, 7.97], [5.1, 4.74, 4.94], [1.69, 11.54, 7.3], [3.25, 2.01, 3.63], [9.11, 12.04, 13.86], [14.48, 14.24, 12.38], [10.16, 1.49, 14.4], [5.37, 8.8, 3.42], [0.52, 8.03, 0.69], [3.29, 5.8, 1.78], [2.86, 3.6, 10.6], [12.56, 6.5, 11.75], [2.0, 8.35, 8.1], [6.78, 5.64, 8.11], [6.81, 10.29, 11.3], [5.1, 2.15, 2.15], [8.48, 0.54, 13.07], [3.85, 12.61, 9.98], [11.32, 13.39, 11.13], [3.7, 9.62, 1.87], [4.45, 7.03, 10.95], [12.03, 10.21, 0.81], [6.42, 2.33, 10.6], [7.83, 11.34, 5.27], [9.65, 0.21, 5.88], [11.84, 3.9, 2.17], [12.35, 2.51, 6.97], [0.1, 14.51, 9.11], [7.32, 13.04, 8.46], [8.64, 2.69, 3.2], [14.24, 14.13, 5.2], [4.95, 10.21, 12.75], [3.83, 6.56, 5.57], [10.63, 9.09, 3.62], [7.19, 9.54, 2.03], [1.26, 5.35, 12.86], [13.55, 2.46, 2.86], [2.6, 1.43, 0.04], [1.45, 9.29, 11.96], [2.61, 4.44, 8.42], [2.09, 11.98, 0.27], [13.79, 8.31, 5.2], [9.83, 1.37, 9.51], [8.49, 5.93, 2.25], [11.43, 12.27, 3.72]]}}, "density": {"method": "The volume that VASP's r²SCAN+rVV10 gave after the learned potential's quench.", "known_error": "It was about 4% under the measured density in 32 chalcogenide glasses and films.", "g_per_cm3": 4.81}, "thermal_conductivity": {"method": "Calculated by the harmonic theory of Allen and Feldman, in r²SCAN+rVV10 without spin, by our plane-wave PAW DFT code. That relaxed the cell's atoms again at its volume, to 0.003 eV/Å, and found its force constants by perturbation theory, at 300 eV and Γ. They were interpolated to 4×4×4 wavevectors. The long-ranged forces of the Born charges are left out in this cell, where the filled and empty levels at that k-point, which may be a defect's, lie within 0.5 eV, and the levels there are smeared by 0.05 eV. A mode's diffusivity sums its couplings to the others by the heat flux, and we gave that sum's delta function a Gaussian's standard deviation of 0.34 meV, which is four spacings of the lower half of the modes. The modes have Bose–Einstein statistics, and the structure is frozen at every temperature. Anharmonicity, the long free paths of sound waves, any electrons' heat and a film's interfaces are left out.", "known_error": "It usually reads low, and it failed its check on changes. For about 35 chalcogenide glasses and films at room temperature, it gave a median of about 0.75 of the measured value, and 0.6 to 1.15 for eight in ten. Most bulk selenides read about 0.7, as did Ge₂Sb₂Te₅, the best-measured film, while one laboratory's films and two Te-rich glasses mostly read high. It followed the changes among bulk Ge–Ga–Se glasses, but among like tellurides it did worse than assuming none. Other temperatures are unchecked, and many such glasses soften or crystallise below 600 K.", "at_300_k_w_per_m_k": 0.142, "along_x_y_and_z_at_300_k_w_per_m_k": [0.167, 0.126, 0.131], "by_temperature_w_per_m_k": {"100 K": 0.131, "150 K": 0.137, "200 K": 0.14, "250 K": 0.141, "300 K": 0.142, "400 K": 0.142, "500 K": 0.143, "600 K": 0.143}}, "run_times": ["r²SCAN+rVV10 relaxation, perturbation theory and Allen–Feldman sums in our DFT code (100 atoms): 1,078 s on 16 vCPUs (AMD EPYC)."]}